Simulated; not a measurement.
{"material": "amorphous C₈₅Si₁₅ at 2.106 g/cm³", "family": "covalent amorphous films", "design": {"base": "C", "second": "Si", "second_percent": 15, "third": null, "third_percent": 0, "fourth": null, "fourth_percent": 0, "packing": 69}, "nominal_atomic_percent": {"C": 85.0, "Si": 15.0}, "method": "Learned potentials (NEPs) cooled 6 melts of about 100 atoms (starting temperature 3900 to 4600 K) at 140 to 640 K/ps, at the design's density. Of several coolings of each, the amorphous one of lowest energy was annealed by the learned potential PET-MAD. The amorphous ones were 5 from NEP89. r²SCAN+rVV10 then relaxed each glass's atoms at 0 K. Springs hindered gas molecules from forming while it was hot, and where there is Si they also hinder any O from bonding to C or H. The density is an input. So fast a quench leaves far more dangling bonds than a real film has, and the composition may really crystallise or unmix. VASP then calculated the cells in r²SCAN+rVV10 at one k-point, without spin. A cell counts as relaxed if no force is over 0.15 eV/Å. A learned potential proposes how the ions follow a strain or a field, and directions in which it slides are pinned. That can leave one cell's modulus a fifth too high. The moduli are Voigt's averages, an upper bound. Neighbours are counted within 0.4 Å of the sum of their covalent radii but not across four-membered rings, and their means are over the atoms other than hydrogen. The mean bond length averages each kind of bond's median, and leaves out bonds to hydrogen. The formation energy is from the elements' crystals and molecules, whose runs had their own cutoff and k-meshes, with no correction. The electrons' responses are plain r²SCAN's. The spectrum is of independent electrons on a finer mesh, with the empty bands raised by HSE06's shift. The index is at 633 nm, from ε∞ in a finite field, with that spectrum's dispersion. A defect's absorption can pull a cell's index below √ε∞.", "check_against_measurements": {"summary": "Against measurements on deposited films, at their measured densities, this method's mean error, and its root-mean-square error in a change, were: Young's modulus 15% high and 31% (9 cases, and 4 with no value); index 31% high and 76% (10 cases, and 7 with no value); dielectric constant κ 4% low and 23% (13 cases, and 1 with no value). Over amorphous materials of all sorts, they were 1% high and 2% for 50 bond lengths, and 1% high and 13% for 53 coordination numbers. The index did no better than predicting no change. No formation energy or thermal conductivity was compared.", "properties": {"Young's modulus": {"bar": "missed, with an error in a change of 31%, against a bar of 22% and 143% for predicting no change", "least_change_taken_as_resolved": "37%"}, "dielectric constant κ": {"bar": "missed, with an error in a change of 23%, against a bar of 15% and 40% for predicting no change", "least_change_taken_as_resolved": "27%"}, "mean bond length": {"bar": "missed, with an error in a change of 2.7% among films, against a bar of 2% and 22% for predicting no change", "least_change_taken_as_resolved": "4%"}, "mean coordination number": {"bar": "missed, with an error in a change of 13% (15% among films), against a bar of 10% and 69% for predicting no change", "least_change_taken_as_resolved": "17%"}}, "failed": {"refractive index": "an error in a change of 76%, against a bar of 3.5% and 18% for predicting no change"}}, "caution": "Some of these results are doubtful; see the notes after them.", "density_g_per_cm3": {"mean": 2.106, "standard_error": 0.0, "cells": 5}, "youngs_modulus_gpa": {"mean": 183.631, "standard_error": 5.242, "cells": 5}, "mean_coordination": {"mean": 3.208, "standard_error": 0.008, "cells": 5}, "mean_bond_length_angstrom": {"mean": 1.608, "standard_error": 0.005, "cells": 5}, "formation_energy_ev_per_atom": {"mean": 0.574, "standard_error": 0.021, "cells": 5}, "pressure_gpa": {"mean": -3.664, "standard_error": 0.473, "cells": 5}, "reuss_lower_bound_on_youngs_modulus_gpa": 137.073, "neighbours": {"C": {"C": {"number": 2.593, "median_distance_angstrom": 1.437}, "Si": {"number": 0.504, "median_distance_angstrom": 1.91}}, "Si": {"C": {"number": 2.853, "median_distance_angstrom": 1.91}, "Si": {"number": 0.987, "median_distance_angstrom": 2.408}}}, "notes_on_the_results": {"remarks": ["1 of the 6 melts ended with crystallites or stacked layers, and is left out.", "Cell 1 gave no response to a field. Its gap in r²SCAN is under 0.25 eV, which is too narrow for a finite field.", "Cell 3 gave no response to a field. The electrons didn't reach self-consistency.", "Cell 4 gave no response to a field. Its gap in r²SCAN is under 0.25 eV, which is too narrow for a finite field.", "HSE06's highest filled and lowest empty levels at Γ, which may be a defect's, lie 0.40, 0.38, 0.19 eV apart in the cells. It puts the six levels on each side of the gap 0.42 eV further apart, on average, than r²SCAN does."]}, "run_times": ["melt and quenches on learned NEPs in LAMMPS, and an anneal on PET-MAD-S 1.6, 6 runs (100 atoms): 2,613 to 5,685 s each on 4 vCPUs (AMD EPYC, Intel Xeon).", "r²SCAN+rVV10 relaxation in VASP, 5 runs (100 atoms): 238 to 794 s each on 16 vCPUs (AMD EPYC, Intel Xeon).", "a step, with no result, 3 runs: 70 to 4,173 s each on 16 vCPUs (AMD EPYC, Intel Xeon).", "r²SCAN+rVV10 elastic constants in VASP, 5 runs (100 atoms): 501 to 1,278 s each on 16 vCPUs (AMD EPYC, Intel Xeon).", "HSE06 levels in VASP, 3 runs (100 atoms): 64 to 134 s each on 16 vCPUs (AMD EPYC).", "r²SCAN optical spectrum in VASP, 3 runs (100 atoms): 288 to 482 s each on 16 vCPUs (AMD EPYC, Intel Xeon)."]}